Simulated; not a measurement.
{"formula": "Sc6Ni2Ge", "space_group": "Immm", "property": "relaxed structure and formation energy", "method": {"name": "r²SCAN", "program": "dft", "known_error": "On alloys and other crystals with few anions or none in our tests, it missed measured formation enthalpies by 0.05 eV per atom and volumes by 1.5% on average. Its competing phases and elements may have used any of our builds. Put on one zero, their energies agreed within 0.13 meV per atom in nine of ten, but about one magnetic run in fifty ended in another state."}, "notes": ["A learned potential took the relaxation's first steps, and DFT finished it. No distortion of lower symmetry was looked for, except any that an order of spins or orbitals brings, so the crystal may be unstable against one.", "The hull is built from a list of measured and predicted phases of these elements, in the same method. Most of those were relaxed by a learned potential and then loosely by DFT, which in a few left the potential's cell as it was.", "In our tests the cohesive energies of 22 transition metals missed by 0.4 eV per atom on average, and a compound carries its elements' errors in proportion.", "The states at the Fermi level are averaged over about 0.1 eV.", "A label such as Sc1 counts that element's sites, in the structure's order.", "The formation energy is relative to hcp Sc (ferromagnetic in r²SCAN, unlike the real metal; the moments lower that metal by about 40 meV per Sc atom), ferromagnetic fcc Ni and diamond Ge.", "Our list of phases has no other structure of this formula, so none was compared."], "structure": {"cell": {"a": 8.667, "b": 8.781, "c": 9.244}, "sites": [["Sc", "8l", 0, 0.2975, 0.2309], ["Sc", "8m", 0.1997, 0, 0.1725], ["Sc", "8n", 0.2896, 0.3181, 0], ["Ni", "4g", 0, 0.1483, 0], ["Ni", "4i", 0, 0, 0.3689], ["Ge", "2b", 0, 0.5, 0.5], ["Ge", "2d", 0.5, 0, 0.5]], "relaxed_in": "r²SCAN", "before_relaxation": {"source": "a calculated one from the Alexandria database", "space_group": "Immm", "cell": {"a": 8.696, "b": 8.778, "c": 9.296}, "sites": [["Sc", "8l", 0, 0.2993, 0.235], ["Sc", "8m", 0.1998, 0, 0.1735], ["Sc", "8n", 0.286, 0.3173, 0], ["Ni", "4g", 0, 0.1513, 0], ["Ni", "4i", 0, 0, 0.3705], ["Ge", "2b", 0, 0.5, 0.5], ["Ge", "2d", 0.5, 0, 0.5]]}}, "values": {"formation_energy_eV_per_atom": -0.456, "energy_above_hull_meV_per_atom": 41, "cohesive_energy_eV_per_atom": 4.61, "band_gap_eV": 0.0, "states_at_fermi_level_per_eV_per_atom": 0.62, "unenhanced_sommerfeld_coefficient_mJ_per_K2_per_mol_of_atoms": 1.47, "density_g_per_cm3": 4.34, "volume_Å3_per_atom": 19.54, "magnetic_order": "none", "dimensions_of_bonding": 3, "is_polar": false, "nearest_neighbours_Å": {"Ni–Ni": 2.42, "Sc–Ni": 2.5, "Sc–Ge": 2.78}, "neighbours": {"Sc1": "2 Ni at 2.50 and 2.91 Å, 2 Ge at 2.78 and 3.06 Å and 9 Sc at 3.18 to 3.56 Å", "Sc2": "3 Ni (1 at 2.51 and 2 at 2.69 Å), 1 Ge at 3.05 Å and 10 Sc at 3.18 to 3.46 Å", "Sc3": "3 Ni (2 at 2.71 and 1 at 2.92 Å), 2 Ge at 2.98 and 3.34 Å and 10 Sc at 3.20 to 3.65 Å", "Ni1": "8 Sc (2 at 2.50, 4 at 2.69 and 2 at 2.92 Å), 1 Ni at 2.60 Å and 1 Ge at 3.09 Å", "Ni2": "1 Ni at 2.42 Å and 8 Sc (2 at 2.51, 4 at 2.71 and 2 at 2.91 Å)", "Ge1": "12 Sc (4 at 3.05, 4 at 3.06 and 4 at 3.34 Å) [icosahedron]", "Ge2": "8 Sc (4 at 2.78 and 4 at 2.98 Å) and 2 Ni at 3.09 Å"}, "lowest_mixture_of_other_formulas": [{"formula": "Sc2Ni", "space_group": "Pnma", "share_of_atoms": 0.556, "formation_energy_eV_per_atom": -0.337, "structure_is_by_analogy": true}, {"formula": "Sc5Ge3", "space_group": "P6_3/mcm", "share_of_atoms": 0.296, "formation_energy_eV_per_atom": -0.919, "structure_is_from": "the Materials Project"}, {"formula": "Sc3Ni", "space_group": "Pnma", "share_of_atoms": 0.148, "formation_energy_eV_per_atom": -0.257, "structure_is_by_analogy": true}], "energy_above_that_mixture_meV_per_atom": 41}, "notes_on_the_results": {"notes": ["The relaxed crystal is itself among the listed phases, one from Alexandria.", "No lower state came from starting with parallel or opposed spins."]}, "run_times": {"relaxation_and_ground_state": ["The learned potential PET-OMat, first guess at the structure, which DFT may not use (18 atoms): 8 s on 4 vCPUs (Intel Xeon).", "r²SCAN single point, 3 runs (18 atoms): from 16 s (3×3×3 k-mesh, spin-polarised) to 34 s (5×5×5 k-mesh, light settings) on 4 vCPUs, summing to 83 s.", "r²SCAN single point, 8 runs (18 atoms, 5×5×5 k-mesh, spin-polarised, light settings): 13 to 49 s each on 16 vCPUs, summing to 3.2 min.", "r²SCAN relaxation (18 atoms, 108 k-points, 6 steps): 42 s on 4 vCPUs (Intel Xeon 6975P-C).", "r²SCAN single point with band energies (18 atoms, 5×5×5 k-mesh, bands at 153 k-points): 87 s on 4 vCPUs (Intel Xeon 6975P-C).", "Together these used 66 vCPU-minutes."]}}